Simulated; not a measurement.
{"formula": "FeSe", "space_group": "P4/nmm", "property": "a calculation that gave no result", "of": {"calculation": "a search for hops in a learned potential", "settings": {"ion": "Se", "by": "interstitial"}}, "method": {"name": "a search for hops in a learned potential, for the crystal as relaxed in r²SCAN+rVV10", "program": "UPET 0.3.1, and the DFT code"}, "notes": ["The remaining notes are on the crystal's structure and ground state.", "In square sheets of Fe in tetrahedra, r²SCAN gives moments that are too large, and often a gap. Real crystals with such sheets are mostly metals, with smaller moments or, as in FeSe and LiFeAs, no magnetic order.", "r²SCAN+rVV10 can choose the wrong magnetic order, or give one to a crystal that really has none."], "caution": "The crystal's structure or ground state is in some doubt; see the notes after the results.", "structure": {"origin_choice": 2, "cell": {"a": 3.91, "c": 5.496}, "sites": [["Fe", "2a", 0.75, 0.25, 0], ["Se", "2c", 0.25, 0.25, 0.2609]], "relaxed_in": "r²SCAN+rVV10", "starting_structure": "a measured one from the Crystallography Open Database"}, "ground_state": {"method": "r²SCAN+rVV10", "program": "dft", "energy_above_hull_meV_per_atom": 0, "magnetic_order": "antiferromagnetic"}, "notes_on_the_results": {"notes": ["No barrier is given for interstitial Se, since the search in the learned potential failed to reach the saddle of a hop that may decide the barrier. So DFT had no sound path to calculate. The search ran in the learned potential PET-OMat, in a supercell of 64 atoms that repeats every 11.1 Å, with the crystal's lattice held. The interstitial and its saddles were then relaxed again in a cell of 320 atoms (20.6 Å), whose energies are given. The potential has no notion of charge. The interstitial can rest in several forms. Form A is at (0.25, 0.25, 0.72), with 4 Fe at 2.45 Å and 6 Se at 2.96 to 3.04 Å. Form B, which is 0.25 eV higher, is a pair of Se atoms 2.40 Å apart that share one Se site. Energies are counted from the interstitial's lowest form. The interstitial's lowest hops are one from form A to form B, in which 2 atoms move together, by 1.55 and 1.25 Å, with its saddle at 0.51 eV; one from form B to form B, in which the interstitial only turns in place, 2 atoms moving by 1.70 and 1.69 Å, at 0.63 eV; one from form A to form B, in which 3 atoms move, but not in step, by 3.17, 2.74 and 1.25 Å, at 0.64 eV; one from form A to form A, in which 2 atoms move together, by 2.77 and 2.74 Å, at 0.64 eV; one from form A to form A, in which 2 atoms move together, by 2.74 and 2.54 Å, at 0.80 eV. Of 39 candidate hops, 12 were followed to a saddle. The search dropped 8 of the 39 beforehand, for lying over about 5 eV halfway or for sliding to another resting place. As the potential relaxes them, without DFT, the hops that it followed to a saddle cross the crystal in the ab plane at 0.51 eV, which is at best an upper limit. That figure doesn't count as a value. Halfway along, and roughly relaxed by the potential in the smaller cell, one hop whose saddle wasn't reached lies at 0.02 eV. The search broke down there, so that is no result. Every barrier, place, length and energy here, but the perfect crystal's, comes from structures that the learned potential relaxed and DFT didn't. Fixed settings of the search for hops, unless a run says otherwise: BFGS relaxes the defect's forms to 0.015 eV/Å or for 150 steps, whichever comes first. Each hop is first relaxed halfway along, in up to 5 of the roomiest ways past the atoms in between. Only hops that may bear on a barrier, and a few more, get a band, by one of those ways. Another way gets one only if its middle lies below that band's top, so a lower way can be missed. A band starts with 5 to 9 images between its ends, and has springs of 1 eV/Å² and the improved tangent. FIRE moves it to 0.3 eV/Å or for 25 steps, and then, with its top image climbing and looser limits for the others, to 0.04 eV/Å or for 80 steps. A band that passes a resting place is split there. A top image that hasn't settled is then moved on its own, by BFGS. A hop is given up if its ends relax to other places, if over 0.12 eV/Å is left on its top image, or if an atom jumps over 2.2 Å between images. In a larger cell BFGS relaxes each form and saddle to 0.01 eV/Å or for 110 steps, with a saddle kept from moving along its unstable mode, or along its band if none is found. It counts as lost there if its fastest atom's distance to one of its 4 nearest neighbours changes by over 0.3 Å. Any band still running 120 minutes into the search is stopped, and so is any relaxation at 180 minutes. Fixed settings of the denser bands in PET-OMat: up to 12 hops that still have no saddle, and may decide the easiest path or the barrier that was asked for, get such bands from two starts, and keep the lower. Those have 7 to 35 images between their ends, whatever number the run has set, and springs of 5 eV/Å². FIRE moves them whole for up to 250 steps, and only then do their top images climb, by BFGS. They are given up 220 minutes into the search, and in this potential the search's other two limits on time are 180 minutes longer than usual. Within one search, any second potential only recalculates the energies, with no atom moved, and its figures aren't given here.", "The remaining notes are on the crystal's structure and ground state.", "Its volume ends 7% larger than in the measured structure from which it began, which is beyond the usual error.", "Only estimates put some other structures of this formula higher, so one may still be lower. They rest partly on a stored DFT result in the DFT code's r²SCAN, shifted by a fit to the scale of the DFT code's r²SCAN+rVV10, and partly on structures that a learned potential relaxed, and DFT didn't.", "In its magnetic order, a distortion strains the crystal by up to 2.6%, which is averaged out in the structure that is given."]}, "run_times": {"this_calculation": ["The learned potential PET-OMat, relaxations and nudged elastic bands for an interstitial's hops, then single points of the smaller cell in MACE-MPA-0 (65 atoms, at least 12 paths, minima and saddles relaxed again with 321 atoms): 65 min on 16 vCPUs (AMD EPYC)."]}}